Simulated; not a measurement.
{"formula": "RbLaPd2H6", "space_group": "C2/c", "property": "effective masses", "method": {"name": "r²SCAN without spin–orbit coupling or phonons, as the bare bands' conductivity masses, averaged over each edge's carriers at 300 K", "program": "The DFT code and BoltzTraP2 26.3.1", "known_error": "In our tests against HSE06 with spin–orbit coupling, r²SCAN's mean masses were 8% off for the electrons of 12 semiconductors and 13% off for the holes of nine, which were mostly too light."}, "notes": ["A carrier's mass is the harmonic mean over directions.", "The distance to the next band is the least at one k-point, among the states within 0.1 eV of the edge.", "Coordinates of k are in the reciprocal axes of the conventional cell.", "The remaining notes are on the crystal's structure and ground state.", "The gap in r²SCAN is typically 20 to 30% too narrow, by our tests."], "values": {"electron_mass_mₑ": 1.4, "electron_masses_by_direction_mₑ": {"at 14° from c": 0.68, "along b": 2.7, "at 14° from the normal to the bc plane": 2.9}, "electron_density_of_states_mass_mₑ": 2.7, "effective_density_of_conduction_states_at_300_K_per_cm3": 1.1e+20, "conduction_bottom_at": "near k = (0.46, 0, 0.13)", "distance_to_the_next_conduction_band_eV": 0.17, "hole_mass_mₑ": 1.9, "hole_masses_by_direction_mₑ": {"normal to the bc plane": 0.96, "along c": 3.3, "along b": 4.3}, "hole_density_of_states_mass_mₑ": 5.5, "effective_density_of_valence_states_at_300_K_per_cm3": 3.3e+20, "valence_top_at": "near k = (0.43, 0, 0.34)", "distance_to_the_next_valence_band_eV": 0.19}, "structure": {"cell": {"a": 9.555, "b": 9.235, "c": 8.082, "beta": 115.02}, "sites": [["Rb", "4e", 0, 0.0773, 0.25], ["La", "4e", 0, 0.5519, 0.25], ["Pd", "8f", 0.1814, 0.3254, 0.0976], ["H", "8f", 0.0135, 0.3424, 0.4539], ["H", "8f", 0.1416, 0.2046, 0.9125], ["H", "8f", 0.2426, 0.4421, 0.2789]], "relaxed_in": "r²SCAN", "starting_structure": "a calculated one from the Alexandria database"}, "ground_state": {"method": "r²SCAN", "program": "dft", "energy_above_hull_meV_per_atom": 74, "magnetic_order": "none"}, "run_times": {"this_property": ["r²SCAN single point with band energies, 5 runs (20 atoms, 36 k-points): from 8 s (bands at 54 k-points) to 31 s (bands at 320 k-points) on 16 vCPUs (Intel Xeon), summing to 1.8 min.", "r²SCAN single point with band energies (20 atoms, 36 k-points, bands at 2 k-points): 11 s on 4 vCPUs (Intel Xeon).", "BoltzTraP2, band interpolation and Boltzmann transport (20 atoms, 5 bands, 546 irreducible k-points): 5 s on 4 vCPUs (Intel Xeon).", "Together these used 29 vCPU-minutes."]}}